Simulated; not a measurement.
{"material": "amorphous Zr₅₇Ti₂₂Y₂₁ oxide", "nominal_atomic_percent": {"O": 65.46, "Ti": 7.6, "Y": 7.25, "Zr": 19.69}, "how_its_cells_were_made": "The learned potential PET-MAD-S 1.6 cooled 6 melts of about 101 atoms (starting temperature 3700 to 4300 K) at 81 to 95 K/ps, with its pressure corrected to DFT's, to 45% of their starting temperature, and then to 300 K in a few ps. VASP, in r²SCAN+rVV10 without spin, then relaxed each glass's atoms and volume at 0 K. Springs kept the hot anions from pairing. So fast a quench leaves more disorder than a real glass has, and the composition may really crystallise or unmix.", "cell": "Number 3 of 6. One cell's values scatter about the glass's.", "atoms_in_the_cell": {"O": 66, "Ti": 7, "Y": 8, "Zr": 20}, "structure": {"method": "A learned potential's quench, last relaxed in r²SCAN+rVV10 by our DFT code.", "cubic_cell_side_angstrom": 10.895, "positions_angstrom": {"O": [[5.27, 3.66, 3.5], [4.85, 9.25, 0.58], [1.02, 6.06, 10.89], [9.33, 7.43, 3.07], [0.88, 5.96, 8.19], [8.58, 5.14, 7.69], [9.07, 7.64, 5.85], [7.07, 7.46, 0.82], [3.86, 7.25, 9.15], [2.05, 0.79, 10.39], [1.39, 1.67, 3.63], [4.97, 8.89, 7.32], [2.7, 8.46, 6.32], [2.27, 2.83, 8.52], [7.99, 1.5, 0.98], [10.3, 3.52, 9.03], [9.08, 10.59, 4.54], [2.59, 10.33, 4.54], [3.9, 8.68, 3.11], [6.45, 6.47, 6.23], [9.91, 2.59, 2.16], [8.18, 1.74, 9.06], [7.85, 4.96, 2.73], [2.31, 10.28, 1.77], [10.32, 0.92, 10.42], [9.85, 7.58, 8.5], [8.87, 4.92, 5.12], [3.37, 6.44, 4.62], [7.26, 8.46, 4.42], [9.19, 6.09, 0.37], [2.85, 5.0, 6.78], [4.99, 2.48, 8.72], [10.47, 10.69, 2.05], [8.33, 9.75, 10.15], [4.38, 2.98, 6.07], [7.55, 2.35, 3.51], [9.88, 2.43, 4.75], [3.84, 6.65, 1.24], [7.88, 10.59, 7.45], [0.28, 9.15, 4.72], [3.0, 10.39, 8.34], [3.27, 4.43, 10.13], [1.54, 7.68, 2.37], [7.23, 7.61, 8.49], [5.44, 0.46, 6.27], [7.21, 2.5, 6.44], [10.54, 8.37, 0.26], [5.11, 5.12, 8.07], [0.62, 3.4, 0.36], [5.35, 1.67, 0.84], [2.89, 2.46, 1.75], [5.63, 10.75, 9.26], [2.39, 8.91, 10.62], [7.39, 10.22, 2.26], [10.49, 1.08, 7.33], [0.29, 4.34, 6.2], [2.12, 0.89, 6.52], [2.32, 4.44, 3.57], [7.83, 3.84, 0.4], [5.51, 4.75, 1.18], [4.94, 0.86, 3.67], [5.84, 6.48, 3.41], [6.69, 5.63, 9.94], [0.36, 10.0, 9.02], [0.82, 6.67, 5.33], [10.68, 4.89, 2.85]], "Ti": [[6.94, 5.84, 8.06], [9.24, 3.75, 3.65], [3.92, 3.62, 7.63], [9.43, 8.76, 4.36], [7.47, 5.63, 0.96], [3.13, 8.46, 1.44], [1.74, 5.08, 5.3]], "Y": [[1.0, 7.77, 9.37], [0.36, 0.51, 5.15], [7.03, 8.84, 6.61], [9.34, 3.06, 6.93], [6.05, 8.55, 2.54], [4.16, 6.81, 6.76], [3.61, 2.26, 10.56], [6.66, 10.84, 0.29]], "Zr": [[9.35, 0.0, 8.77], [6.47, 1.26, 7.93], [1.08, 3.23, 2.36], [3.6, 10.36, 6.36], [8.83, 0.68, 2.72], [7.61, 6.38, 4.42], [5.84, 2.16, 4.89], [3.09, 0.77, 2.95], [4.65, 5.79, 10.36], [8.63, 7.79, 10.12], [10.81, 6.67, 1.62], [1.44, 0.89, 8.41], [6.53, 2.96, 1.77], [4.24, 9.26, 9.41], [0.69, 10.35, 0.4], [4.24, 5.34, 2.98], [2.13, 8.24, 4.39], [9.5, 2.72, 10.82], [10.23, 6.2, 6.84], [1.14, 4.45, 9.54]]}}, "density": {"method": "The volume that VASP's r²SCAN+rVV10 gave after the learned potential's quench.", "known_error": "It was 4% from the measured density (root mean square) in 45 oxide glasses and dense films.", "g_per_cm3": 5.04}, "thermal_conductivity": {"method": "Calculated by the harmonic theory of Allen and Feldman, in r²SCAN+rVV10 without spin, by our plane-wave PAW DFT code. That relaxed the cell's atoms again at its volume, to 0.003 eV/Å, and found its force constants by perturbation theory, at 500 eV and Γ. They were interpolated to 4×4×4 wavevectors, with the long-ranged forces of the Born charges. A mode's diffusivity sums its couplings to the others by the heat flux, and we gave that sum's delta function a Gaussian's standard deviation of 1.1 meV, which is four spacings of the lower half of the modes. The modes have Bose–Einstein statistics, and the structure is frozen at every temperature. Anharmonicity, the long free paths of sound waves, any electrons' heat and a film's interfaces are left out.", "known_error": "It usually reads low, and it failed its check on films. For about 55 bulk oxide glasses at room temperature, it gave a median 0.8 of the measured value, and 0.65 to 1.1 for eight in ten. About a quarter of those were measured as diffusivities, which we multiplied by our own heat capacities. For 19 oxide and nitride films the median was 0.8 too, but that range was 0.5 to 1.6, and it predicted the changes between one laboratory's films no better than assuming none. In–Zn and In–Ga–Zn oxides read 0.45 to 0.75, and no oxide of Hf or Zr could be checked. Other temperatures are nearly unchecked, and the cold values can be much lower still, as Si₃N₄'s was at 100 K.", "at_300_k_w_per_m_k": 1.03, "along_x_y_and_z_at_300_k_w_per_m_k": [1.03, 1.02, 1.04], "by_temperature_w_per_m_k": {"100 K": 0.501, "150 K": 0.711, "200 K": 0.857, "250 K": 0.959, "300 K": 1.03, "400 K": 1.12, "500 K": 1.16, "600 K": 1.19}}, "dielectric_response": {"method": "Perturbation theory in r²SCAN+rVV10 by our DFT code, on a shifted 2×2×2 mesh, with the ions' part from the harmonic modes at Γ. One soft mode can dominate that part in a cell.", "known_error": "These weren't themselves checked against measurements. In 356 oxide cells both constants were a median 2% above those of a method in VASP, whose static constant erred by about 25% against measured oxides. That one was 1.6 to 1.8 times too high for five of nine films with much La or Zr, and only 0.4 to 0.6 of the four highest measured constants, those of Nb₂O₅, SrTa₂O₆, LaLuO₃ and a bismuth borate.", "electronic_dielectric_constant": 4.6, "static_dielectric_constant": 23.0, "mean_born_charges_e": {"O": -2.57, "Ti": 4.91, "Y": 3.97, "Zr": 5.16}}, "run_times": ["r²SCAN+rVV10 relaxation, perturbation theory with a field and Allen–Feldman sums in our DFT code (101 atoms): 583 s on 16 vCPUs (AMD EPYC)."]}